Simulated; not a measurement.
{"step": "Al(CH3)2ClF* + TiF3* → Ti(CH3)F3* + Al(CH3)ClF*", "face": "γ-TiAl(110)", "about": "Part of a network of reactions for the thermal atomic layer deposition of TiAl on itself. The slab was cut from the crystal at rev-vdW-DF2's lattice (a = 2.808, c = 4.064 Å), and is 8.4 Å thick, with its lowest 57% of atoms held and Al outermost. Its indices are those of the usual four-atom cell, whose a is √2 times that one. In rev-vdW-DF2 it had the lowest surface energy, by only 1 to 3%, of 8 endings of 5 low-index faces that aren't polar, each in its smallest cell, at chemical potentials midway between those of the film's equilibria with its two neighbouring solids. In rev-vdW-DF2's tests of this slab with Cl, CO and an adatom, a finer k-mesh than the energies' moved an energy of adsorption by up to 0.02 eV (1.3%), a wider cell (where the site was the same) by 0.02 eV (1.4%), and more held layers by 0.09 eV (6.0%), where the percentages are of those energies' mean size. The film is taken to be this form of the crystal, though it may grow in another, or be amorphous. The clean slab has no moment in rev-vdW-DF2, but r²SCAN+rVV10 has a magnetic state that is 5 meV an atom lower, which isn't used.", "method": "Plane-wave PAW DFT in our DFT code. rev-vdW-DF2 made the structures and vibrations, from starts that learned potentials proposed, and r²SCAN+rVV10, optB88-vdW and RPBE are single points on those structures. optB88-vdW is close kin to rev-vdW-DF2, so their agreement shows little, and RPBE has no dispersion, so it binds large fragments too weakly. A star marks what is adsorbed. Each fragment is alone in its cell on a clean face, where a film that grows is crowded and rough. Energies are electronic, with no zero-point energy unless they say so. The slab is Al48Ti36, with its lowest 48 atoms held, in a cell of 1.37 nm² by 27.5 Å, with a dipole correction. Its k-mesh is 2×2 shifted for structures and 3×3 for energies, which are extrapolated from a Gaussian smearing of 0.2 eV. Each energy had a search for lower electronic states. rev-vdW-DF2's also tested for a magnet, and the other methods have spin only where it found one. Wavenumbers are with the slab held still, so by the reduced mass the stretch of a bond to one of its atoms is too low, by up to about half where that atom is much the lighter. Reactants and products are each at their lowest found, and apart, from runs that aren't among those timed here. Atoms count as bonded within 1.22 times the sum of their covalent radii plus 0.1 Å, and hollows of different stacking aren't told apart.", "search": "The learned potential PET-MAD began 18 scans and 40 guesses with the bonds half made, and refined the lowest, which it also tried at 24 other places. Another learned potential climbed from 32 copies of the lowest tops. DFT tried 1 of the lowest paths, and a lower one may exist. Moves between sites and conformers are taken to be faster than the step. One calculator jumped between all these structures, which is the likely cause of any warning on its trajectory's energy.", "known_errors": ["Against 15 barriers of small molecules on Ru, Rh, Ir and NiAl, derived from measurements (three are those of functionals that match molecular beams, one of them RPBE), the mean absolute error was 0.41 eV (46% of the mean size) in rev-vdW-DF2, 0.50 (55%) in r²SCAN+rVV10, 0.35 (39%) in optB88-vdW and 0.16 (18%) in RPBE. On average rev-vdW-DF2 put the 7 from the gas 0.56 eV (77%) too low, the 5 splittings on the surface 0.29 eV (31%) too low and the 3 recombinations 0.28 eV (22%) too high. In rev-vdW-DF2, 29 differences between them of over 0.2 eV (0.87 on average) were 58% off, and 86% had the right sign. So rev-vdW-DF2 missed our pass mark (0.2 eV and 25%, with differences under 50% off and 85% right in sign). RPBE met it. Trends between faces are barely tested. No measured case had a halogen, a precursor or a large ligand, or was on Mo or a silicide.", "In all 26 whole reactions that were checked against tabulated enthalpies (of metal halides, carbonyls and RuO₄), all four methods put the way from the gaseous precursor to the film too far uphill, by a mean 1.6 to 1.9 eV a molecule (47% to 57% of the mean size). Their spread doesn't show this error, and how it's shared among the steps is unknown.", "A random 162 steps were searched again on PET-MAD alone, about three times as hard and from another seed. In rev-vdW-DF2 its top was over 0.1 eV lower (about 14% of a typical barrier) in 24, and that much higher in 11. Only 10 of the lower ones were converged saddles that lead to the products, and those were at most 0.5 eV lower.", "As a test of the program alone, VASP made r²SCAN+rVV10 single points on the same structures for 1099 steps of smaller fragments without spin. Its barriers differed from our DFT code's by a mean 0.004 eV (0.6% of their mean size), and by at most 0.03."], "outcome": "The top is a saddle that was converged on DFT's forces, with a negative curvature along its mode. DFT relaxations from its two sides gave the structures before and after it. Those could stop at 0.05 eV/Å, so either may be a shelf and no true minimum. It's the highest point of a path of several stages, not all of which DFT followed.", "top_above_the_reactants_eV": {"rev-vdW-DF2": 0.59, "r²SCAN+rVV10": 0.51, "optB88-vdW": 0.62, "RPBE": 0.93, "range": "0.42 eV, 63% of their mean size (0.11 eV without RPBE)"}, "reaction_energy_eV": {"rev-vdW-DF2": -0.68, "r²SCAN+rVV10": -0.87, "optB88-vdW": -0.56, "RPBE": -0.35, "range": "0.52 eV, 85% of their mean size (0.31 eV without RPBE)", "signs": "agree"}, "rates": {"about": "By transition-state theory, at kT/h over the highest in free energy of the top and the two sides, with no tunnelling, diffusion or count of equivalent paths. Where two fragments meet, a constant is per site, and is to be multiplied by both coverages. The adsorbate's atoms vibrate harmonically on a rigid slab, with imaginary modes and those under 50 cm⁻¹ raised to that, which understates the entropy of what is loosely bound.", "°C": [200, 300, 400], "forward": {"rev-vdW-DF2_zero_point_change_to_the_top_eV": -0.01, "rev-vdW-DF2_prefactor_over_the_top_at_300_°C_per_s": "5.8e+11", "log10_rate_constant_per_s": {"rev-vdW-DF2": [5.5, 6.6, 7.3], "r²SCAN+rVV10": [6.4, 7.4, 8.0], "optB88-vdW": [5.2, 6.4, 7.1], "RPBE": [2.0, 3.7, 4.9], "range": [4.4, 3.7, 3.1], "range_without_RPBE": [1.2, 1.0, 0.9]}}, "backward": {"rev-vdW-DF2_zero_point_change_to_the_top_eV": 0.0, "rev-vdW-DF2_prefactor_over_the_top_at_300_°C_per_s": "1.2e+13", "log10_rate_constant_per_s": {"rev-vdW-DF2": [-0.5, 1.9, 3.6], "r²SCAN+rVV10": [-1.6, 1.0, 2.8], "optB88-vdW": [0.5, 2.7, 4.2], "RPBE": [-0.5, 1.9, 3.6], "range": [2.1, 1.7, 1.4], "range_without_RPBE": [2.1, 1.7, 1.4]}}}, "in_rev-vdW-DF2": {"apart": {"Al(CH3)2ClF*": "Cl to 1 Al; F to 1 Al", "TiF3*": "Ti to 4 Al and 1 Ti; F to 1 Al (×3)", "Al(CH3)ClF*": "Al to 4 Al and 1 Ti; Cl to 1 Al; F to 1 Al", "Ti(CH3)F3*": "Ti to 4 Al and 1 Ti; C to 1 Al; F to 1 Al (×3)"}, "along_the_path": {"before": {"eV_against_the_top_on_the_structures_mesh": -0.52, "parting_Al1–C2_Å": 2.0, "forming_C2–Ti12_Å": 2.65, "bonded": "Cl to 1 Al; F to 1 Al (×4); Ti to 4 Al and 1 Ti"}, "top": {"eV_against_the_top_on_the_structures_mesh": 0.0, "parting_Al1–C2_Å": 2.87, "forming_C2–Ti12_Å": 2.27, "bonded": "C to 1 Al; F to 1 Al (×4); Ti to 4 Al and 1 Ti"}, "after": {"eV_against_the_top_on_the_structures_mesh": -0.95, "parting_Al1–C2_Å": 4.03, "forming_C2–Ti12_Å": 2.3, "bonded": "C to 1 Al; F to 1 Al (×3); Ti to 4 Al and 1 Ti"}}, "at_the_top": {"bonds_to_the_slab_Å": {"C2–Al(s)": [2.35], "F11–Al(s)": [2.02], "Ti12–Ti(s)": [2.64], "Ti12–Al(s)": [2.8, 2.81, 2.82, 2.83], "F13–Al(s)": [1.88], "F14–Al(s)": [1.86], "F15–Al(s)": [1.88]}, "own_bonds_Å": {"Al1–C6": 1.93, "Al1–Cl10": 2.11, "Al1–F11": 1.74, "C2–Ti12": 2.27, "Ti12–F13": 1.99, "Ti12–F14": 2.01, "Ti12–F15": 2.04}, "bader_charge_e": -2.18, "bader_charges_e": {"Al1": 2.35, "C2": -0.59, "C6": -0.74, "Cl10": -0.82, "F11": -0.96, "Ti12": 1.2, "F13": -0.85, "F14": -0.86, "F15": -0.87}, "work_function_eV": {"clean": 4.29, "with_it": 4.06}, "d_band_centre_of_the_bonded_atoms_when_clean_eV": 1.13, "largest_move_of_a_slab_atom_Å": 0.14, "wavenumbers_cm-1": "46i 35 49 59 75 100 107 122 126 134 160 173 190 193 204 221 227 241 279 304 311 327 379 410 436 445 452 541 596 669 695 706 744 1063 1191 1329 1378 1401 1407 2779 2881 2949 3002 3018 3039", "structure_Å": "Al1 0.00 0.00 3.34; C2 1.73 -2.02 2.28; H3 1.37 -2.52 3.20; H4 1.10 -1.14 2.00; H5 2.74 -1.64 2.52; C6 -0.70 -1.02 4.82; H7 0.11 -1.41 5.46; H8 -1.35 -0.39 5.45; H9 -1.30 -1.87 4.46; Cl10 1.53 1.45 3.50; F11 -1.13 0.46 2.10; Ti12 0.52 -3.71 1.38; F13 1.99 -4.95 1.90; F14 -0.92 -5.03 1.87; F15 -0.97 -2.40 1.86; Al(s) 2.54 -2.28 0.09; Al(s) -1.46 0.54 0.11; Ti(s) 0.52 -3.70 -1.26; Al(s) -1.55 -2.28 0.08; Al(s) 2.61 -5.11 0.13; Al(s) -1.55 -5.15 0.12"}}, "doubts": ["Some of these results are doubtful; see the notes after them."], "notes_on_the_results": {"doubts": ["TiF3* has a moment, but r²SCAN+rVV10 would make the whole slab a magnet. So that method ran without spin, and its energy includes rev-vdW-DF2's change with spin, of -0.01 eV.", "TiF3* has a moment in RPBE that differs from rev-vdW-DF2's by over 2 μB, so that energy may include the slab's own magnetism."]}, "run_times": ["a search for a fragment's poses with the learned potential PET-MAD (95 atoms): 682 s on 16 vCPUs (AMD EPYC).", "a search for a step's saddles with the learned potential PET-MAD (99 atoms): 4,954 s on 16 vCPUs (Intel Xeon).", "rev-vdW-DF2 search for a saddle and its ends in our DFT code, with the learned potential PET-MAD choosing the steps (99 atoms): 7,205 s on 16 vCPUs (Intel Xeon).", "rev-vdW-DF2 relaxation of a slab in our DFT code (84 atoms): 24 s on 16 vCPUs (AMD EPYC).", "rev-vdW-DF2 single point on a slab in our DFT code, with a search for lower electronic states, 3 runs (84 to 99 atoms): 22 to 971 s each on 16 vCPUs (AMD EPYC, Intel Xeon).", "r²SCAN+rVV10 single point on a slab in our DFT code, with a search for lower electronic states, 2 runs (84 to 99 atoms): 122 to 184 s each on 16 vCPUs (AMD EPYC).", "optB88-vdW single point on a slab in our DFT code, with a search for lower electronic states, 2 runs (84 to 99 atoms): 37 to 53 s each on 16 vCPUs (AMD EPYC).", "RPBE single point on a slab in our DFT code, with a search for lower electronic states, 2 runs (84 to 99 atoms): 27 to 47 s each on 16 vCPUs (AMD EPYC).", "searches for saddles and their ends with a learned potential, and not DFT (99 atoms): 14 s on one shared H100.", "rev-vdW-DF2 force constants of an adsorbate by finite differences in our DFT code, 3 runs (99 atoms): 1,055 to 1,371 s each on 16 vCPUs (Intel Xeon)."]}